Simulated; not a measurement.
{"formula": "PuH3", "space_group": "P6_3/mmc", "property": "surface energy and band edges", "of": {"face": "(1 0 -1 0)", "termination": "half a plane of H, with PuH2 at 1.08 Å beneath it as cut"}, "method": {"name": "r²SCAN on a slab, with HSE06 for the band edges that are marked so", "program": "dft", "known_error": "Magnets with a gap are untested, and on ten faces of other crystals ionisation energies were on average 0.8 eV too low in r²SCAN and 0.4 eV off in HSE06, and up to 1.7 and 1.1 too low."}, "notes": ["The slab was started in the crystal's magnetic order, and no other was tried at the face.", "Its f electrons can settle in other orbitals than the crystal's, which isn't checked directly. In our tests that moved a metal's surface energy by about 0.1 J/m², and made an oxide's far too high.", "The moments are sizes, for each element's outermost atoms, however deep those lie. Each is within a sphere whose radius is about 0.4 of its atom's shortest bond, so a change in that bond at the face changes the value by that alone.", "The cut leaves half of one plane on each side, and a face that ends in a whole plane can have very different values.", "The cut breaks 23.8 Pu–H (2.17 to 2.41 Å) bonds per nm², for the two new faces together.", "The slab's atoms weren't shaken in DFT, so any distortion that orders the orbitals at the face may have been missed. In our tests with a U on six faces whose ions have a choice of orbitals, shaking lowered two surface energies, by 12 and 23%.", "The slab is bare and stoichiometric. A learned potential (PET-OMat) chose its cut and starting positions, from which r²SCAN relaxed it, with its middle held. A reconstruction may have been missed.", "The remaining notes are on the crystal's structure and ground state.", "A partly filled 5f shell has several states in r²SCAN, and a calculation can end in one that is up to 0.1 eV per atom above the lowest, with another gap and another ranking of the magnetic orders.", "r²SCAN puts the filled 5f levels of plutonium too high and the empty ones too low, so the real gap may be much wider than r²SCAN's.", "With spin–orbit coupling a gap in r²SCAN is usually too narrow, so it needn't be nearer the real one than the gap without.", "r²SCAN can choose the wrong magnetic order, or give one to a crystal that really has none."], "caution": "Some of these results are doubtful; see the notes after them.", "values": {"surface_energy_J_per_m2": 0.9, "ionisation_energy_eV": 3.97, "electron_affinity_eV": 3.8, "ionisation_energy_hse06_eV": 5.11, "electron_affinity_hse06_eV": 4.03, "gap_at_face_eV": 0.17, "tensile_surface_stress_averaged_over_directions_N_per_m": 0.8, "outer_atoms_move_out_from_slab_middle_A": {"H": 0.07}, "moment_within_spheres_of_topmost_atoms_μB": {"Pu": 4.12}, "their_moment_within_spheres_in_the_crystal_μB": {"Pu": 4.12}}, "structure": {"cell": {"a": 3.752, "c": 6.714}, "sites": [["Pu", "2c", "1/3", "2/3", 0.25], ["H", "2b", 0, 0, 0.25], ["H", "4f", "1/3", "2/3", 0.5922]], "relaxed_in": "r²SCAN", "starting_structure": "a calculated one from the Materials Project", "slab": {"atoms": 48, "thickness_A": 19.5, "surface_cell": {"a": 3.75, "b": 6.71, "gamma": 90.0}}}, "ground_state": {"method": "r²SCAN", "program": "dft", "energy_above_hull_meV_per_atom": 0, "magnetic_order": "antiferromagnetic"}, "notes_on_the_results": {"notes": ["The values leave out spin–orbit coupling, which takes the crystal's gap from 0.17 to 0.00 eV, and can move both band edges. If it inverts the bands, the real face may have states that cross the gap.", "The remaining notes are on the crystal's structure and ground state.", "The ground state's moments on plutonium are the spins alone, without the orbital moments that spin–orbit coupling brings. The real moments on plutonium, and their order, may be quite different, or they may vanish."]}, "run_times": {"this_property": ["The learned potential PET-OMat, first guess at the structure, which DFT may not use (8 atoms): 8 s on 4 vCPUs (Intel Xeon).", "The learned potential PET-OMat, screening and relaxations of candidate slabs, 3 runs (at most 96 atoms): from 89 s (1 face) to 4.9 min (12 faces) on 16 vCPUs (AMD EPYC), summing to 8.7 min.", "r²SCAN relaxation in a fixed cell, 6 runs (spin-polarised, cell with vacuum): from 26 s (16 atoms, 36 k-points, 4 steps) to 5.0 min (32 atoms, 18 k-points, 7 steps) on 16 vCPUs, summing to 18 min.", "r²SCAN single point, 6 runs (spin-polarised): from 22 s (8 atoms, 384 k-points) to 3.6 min (32 atoms, 15 k-points, cell with vacuum) on 4 vCPUs, summing to 7.6 min.", "r²SCAN single point, 6 runs (spin-polarised, cell with vacuum): from 27 s (24 atoms, 64 k-points) to 4.9 min (48 atoms, 32 k-points) on 16 vCPUs, summing to 13 min.", "r²SCAN single point with band energies, 3 runs (spin-polarised, cell with vacuum): from 35 s (24 atoms, 64 k-points, bands at 16 k-points) to 5.5 min (48 atoms, 32 k-points, bands at 35 k-points) on 16 vCPUs (AMD EPYC), summing to 9.1 min.", "r²SCAN single point with band energies, 2 runs (8 atoms, bands at 1 k-point, spin-polarised): 8 s (108 k-points) and 12 s (320 k-points) on 4 vCPUs (AMD EPYC).", "HSE06 single point, 5 runs (spin-polarised): from 16 s (8 atoms, 108 k-points) to 20 min (32 atoms, 15 k-points, cell with vacuum) on 16 vCPUs (AMD EPYC), summing to 42 min.", "PBEsol+U single point, 2 runs (8 atoms, 48 k-points, spin-polarised): 2 to 4 s each on 4 vCPUs (AMD EPYC).", "PBEsol+U search for the lowest filling of the orbitals (8 atoms, 48 k-points, spin-polarised, light settings): 3 s on 4 vCPUs (AMD EPYC).", "Together these used 25 vCPU-hours.", "These runs were for 3 cuts of its faces together."]}}